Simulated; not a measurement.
{"formula": "Y4GaCBi", "space_group": "Cmcm", "property": "surface energy and work function", "of": {"face": "(1 1 0)", "terminations": ["Ga, with Y at 0.21 Å beneath it as cut", "C, with YBi at 0.93 Å beneath it as cut"]}, "method": {"name": "r²SCAN on a slab", "program": "dft", "known_error": "In our r²SCAN tests, work functions were 0.2 eV too low on average and up to 0.7 (37 faces of 16 crystals), and five elements' mean surface energies within 21% of measurement; compounds' are untested."}, "notes": ["The surface stress is rough: in our test on one face of a metal, it went from 0.8 to 1.9 N/m with the mesh and the thickness.", "The cut breaks 10.4 Y–Y (3.37 to 3.56 Å), 6.9 Y–Bi (3.29 to 3.40 Å), 6.9 Y–Ga (3.18 to 3.39 Å) and 5.2 Y–C (2.39 to 2.64 Å) bonds per nm², for the two new faces together.", "The slab's two sides differ, so its energy and stress are their means, and any pair of numbers is in the order of the terminations.", "The slab is bare and stoichiometric. A learned potential (PET-OMat) chose its cut and starting positions, from which r²SCAN relaxed it, with its middle held. A reconstruction may have been missed, and no other thickness was tried.", "The values leave out spin–orbit coupling."], "caution": "Some of these results are doubtful; see the notes after them.", "values": {"mean_surface_energy_J_per_m2": 1.2, "work_function_eV": [3.72, 3.03], "mean_tensile_surface_stress_averaged_over_directions_N_per_m": 0.6, "outer_atoms_move_out_from_slab_middle_A": [{"Ga": -0.37}, {"C": -1.96}]}, "structure": {"cell": {"a": 6.749, "b": 15.71, "c": 6.756}, "sites": [["Y", "4c", 0, 0.082, 0.25], ["Y", "4c", 0, 0.406, 0.25], ["Y", "8d", 0.25, 0.25, 0], ["Ga", "4c", 0, 0.8841, 0.25], ["C", "4c", 0, 0.2502, 0.25], ["Bi", "4c", 0, 0.606, 0.25]], "relaxed_in": "r²SCAN", "starting_structure": "a calculated one from the Alexandria database", "slab": {"atoms": 28, "thickness_A": 12.4, "surface_cell": {"a": 6.76, "b": 8.55, "gamma": 90.0}}}, "ground_state": {"method": "r²SCAN", "program": "dft", "energy_above_hull_meV_per_atom": 27, "magnetic_order": "none"}, "notes_on_the_results": {"notes": ["Relaxing forms new Ga–C bonds of 2.03 Å.", "It moves C atoms by up to 2.0 Å, so the values are of a face that has rearranged, and may no longer end as it was cut."]}, "run_times": {"this_property": ["The learned potential PET-OMat, first guess at the structure, which DFT may not use (14 atoms): 10 s on 4 vCPUs (AMD EPYC).", "The learned potential PET-OMat, screening and relaxations of candidate slabs, 4 runs: from 55 s (at most 112 atoms, 1 face) to 5.1 min (at most 112 atoms, 13 faces) on 16 vCPUs (AMD EPYC), summing to 9.0 min.", "r²SCAN relaxation in a fixed cell, 4 runs (28 atoms, cell with vacuum): from 21 s (36 k-points, 5 steps) to 1.7 min (36 k-points, 6 steps) on 16 vCPUs, summing to 3.9 min.", "r²SCAN single point, 7 runs: from 15 s (14 atoms, 810 k-points) to 94 s (28 atoms, 56 k-points, cell with vacuum) on 16 vCPUs, summing to 5.2 min.", "r²SCAN single point with band energies (28 atoms, 81 k-points, bands at 13 k-points, cell with vacuum): 98 s on 16 vCPUs (Intel Xeon).", "Together these used 5.3 vCPU-hours.", "These runs were for 4 cuts of its faces together."]}}